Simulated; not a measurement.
{"formula": "SrGa2O4", "space_group": "P2_1/c", "property": "point defect", "of": {"defect": "Tb on Sr's site", "site": ["Sr", "4e", 0.2035, 0.1532, 0.1994]}, "method": {"name": "HSE06 supercell at one k-point, with the atoms relaxed from where r²SCAN left them after a search in PBEsol, and corrected for its size, with r²SCAN's changes of energy in a larger supercell of 224 atoms, with the 4f electrons of Tb held in the core, as many as Tb³⁺ has", "program": "VASP 6.6.1, with our DFT code for the band gap and the permittivities, and pydefect 0.10.1 for the correction", "known_error": "This sort of defect wasn't checked systematically, but donors' levels deeper than 0.1 eV were 0.3 eV from measured ones on average, and anion vacancies' 0.5 eV; any level at which the 4f shell of Tb gains or loses an electron is missing, and so is any charge that needs one; those tests had no larger supercell and no relaxation in the hybrid."}, "notes": ["Only the nearest neighbours are listed, so longer bonds may be left out. An element's sites are numbered in the order in which the structure lists them.", "The remaining notes are on the crystal's structure and ground state.", "The gap in r²SCAN is typically 20 to 30% too narrow, by our tests."], "caution": "Some of these results are doubtful; see the notes after them.", "structure": {"cell": {"a": 8.119, "b": 10.752, "c": 12.002, "beta": 131.05}, "sites": [["Sr", "4e", 0.2035, 0.1532, 0.1994], ["Sr", "4e", 0.2208, 0.6089, 0.2256], ["Ga", "4e", 0.1683, 0.1144, 0.905], ["Ga", "4e", 0.2585, 0.6142, 0.9296], ["Ga", "4e", 0.3486, 0.1371, 0.5677], ["Ga", "4e", 0.4025, 0.6348, 0.593], ["O", "4e", 0.0829, 0.5353, 0.7498], ["O", "4e", 0.1056, 0.2413, 0.4542], ["O", "4e", 0.1852, 0.7164, 0.4163], ["O", "4e", 0.2449, 0.5197, 0.0524], ["O", "4e", 0.3165, 0.0266, 0.0794], ["O", "4e", 0.3144, 0.1165, 0.8355], ["O", "4e", 0.4524, 0.135, 0.472], ["O", "4e", 0.4637, 0.7176, 0.7516]], "relaxed_in": "r²SCAN", "starting_structure": "a calculated one from the Materials Project"}, "values": {"host_band_gap_eV": 4.57, "stable_charges": [1, 0], "further_charges_may_be_stable": true, "transition_levels": [{"charges": "+1/0", "above_valence_band_eV": 4.53, "below_conduction_band_eV": 0.04, "kind": "shallow donor"}]}, "ground_state": {"method": "r²SCAN", "program": "our DFT code", "energy_above_hull_meV_per_atom": 0, "magnetic_order": "none"}, "notes_on_the_results": {"notes": ["Charges from +1 to −1 were calculated, in a supercell of 112 atoms whose images lie 12.0 Å apart. There, at one mean-value k-point, away from Γ, VASP relaxed 34 defect structures with PBEsol, and then, with r²SCAN, the best at each charge that the defect held. A relaxation stops, often at its first step in the second functional, once it is predicted to gain under 4 meV more in the first or 8 meV in the second, and that gain is counted. One that runs out of steps may have up to 50 meV left. The size correction (after Kumagai and Oba) uses a static permittivity of 8.9 to 13.2 by axis. Each of two sites of Sr had its own search through the charges. The numbers here are for the site Sr1, on which the defect costs least in r²SCAN, to within 0.05 eV, at a charge of +1.", "VASP then relaxed the perfect cell and two of the defect's structures in HSE06, on the same lattice. The perfect cell's atoms moved by up to 0.02 Å, which gained 0.08 eV, and the defect's structures were given the same moves beforehand. The valence-band top is the perfect cell's highest level, moved by r²SCAN's step from its k-point to the true top. The gap of 4.57 eV is HSE06's by our DFT code on r²SCAN's structure, plus the 0.04 eV by which relaxing widened it at the cell's k-point.", "The study in r²SCAN has these doubts. At a charge of −1, but for the move of the conduction-band bottom to HSE06's, electrons are bound hardly more deeply than in the perfect crystal, if at all, and may lie on the host. So that charge isn't counted. Whether a charge more negative than +1 is stable isn't known, since that turns on an energy that this method can't give. The hybrid started only from its structures, so a level beside a charge of −1 isn't settled here either.", "With r²SCAN, VASP also relaxed the states that are stable or nearly so in a larger supercell, of 224 atoms whose images lie 16.1 Å apart, and corrected them likewise. That changed their energies by −0.04 eV at +1 and −0.14 eV at −1. HSE06 wasn't run in that cell, and its energies at those charges are given the same changes.", "As the Fermi level rises through the gap, the defect's charge goes from +1 to 0. (+1/0) is shallow: no deeper state of its electron was found, and a hydrogen-like model with a calculated band mass of 0.37 free-electron masses binds it by roughly 0.041 eV. No negative state was found to be stable in the gap (though the crossing (+1/−1) lies only 0.04 eV inside the conduction band).", "Counting from the valence-band top, the study from r²SCAN's energies, in HSE06's gap of 4.53 eV on r²SCAN's structure, has (+1/−1) at 4.45 eV. Not all of that study's levels are settled.", "At a charge of +1, it has 7 O at 2.32 to 2.56 Å, where Sr had 7 O at 2.48 to 2.79 Å.", "At a charge of −1 it can rearrange, but the best such structure that was found misses being stable by 0.12 eV where it comes nearest: it has 7 O at 2.20 to 2.55 Å, where Sr had 7 O at 2.48 to 2.79 Å, and one O atom has moved 1.6 Å off its site.", "The defect's own relaxation in HSE06 gained 0.01 eV at +1 and 0.07 eV at −1.", "The 4f electrons of Tb are held in the core, so any band edge, level or trapping that they would bring is left out. At a charge of −1 the extra electrons spread widely from each of the search's usual starting structures that settled in PBEsol, whose conduction band lies too low. So four distorted starting structures were relaxed again at a k-point where that band lies 0.63 eV higher. The lowest structure that kept those electrons localised was relaxed in r²SCAN at the usual k-point, and kept them there too.", "The levels on the other site are only for information, and are from r²SCAN's energies in the first supercell, counted from HSE06's valence-band top. On Sr2 it costs 0.27 eV more in mid-gap, and has (+1/0) shallow, about 0.041 eV from the conduction-band bottom by a hydrogen-like model.", "A shallow level's depth isn't the hybrid's own, since the model takes its mass and permittivity from the study in r²SCAN. HSE06 often makes so wide a gap too narrow, by a few tenths of an eV or, in the widest, by over 2 eV, so levels may lie further from one edge or both than is given, and one just inside the true gap may be missed."]}, "run_times": {"this_property": ["Our DFT code, r²SCAN single point (56 atoms, 16 k-points): 11 s on 16 vCPUs (AMD EPYC).", "Our DFT code, HSE06 single point with band energies (56 atoms, 8 k-points, bands at 5 k-points): 5.8 min on 32 vCPUs (AMD EPYC).", "Our DFT code, r²SCAN single point with band energies (56 atoms, 36 k-points, bands at 4 k-points): 20 s on 16 vCPUs (AMD EPYC).", "Our DFT code, r²SCAN DFPT Γ-point phonons, permittivity and Born charges with their ground state (56 atoms, 16 k-points, further k-points of its own for the field's response): 9.4 min on 16 vCPUs (AMD EPYC).", "pydefect, finite-size charge corrections, 37 runs: 2 to 4 s each on 4 vCPUs (AMD EPYC), summing to 1.7 min.", "Its runs, timed or not, include those on the perfect crystal, and the semilocal search for the defect's structures."]}}